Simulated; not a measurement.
{"formula": "SrMg3SiN4", "space_group": "I4_1/a", "property": "relaxed structure and ground state", "method": {"name": "vdW-DF3-opt2", "program": "VASP 6.6.1", "in_general": "The crystal is relaxed with density functional theory in VASP, a plane-wave PAW code, using vdW-DF3-opt2, a nonlocal van der Waals functional, with spin. DFT starts from a learned potential's guess (PET-MAD or PET-OMat) where that lies near the starting structure, and from the starting structure too where the guess goes far. A few collinear magnetic orders are tried wherever a moment survives, and the relaxation keeps the starting symmetry unless such an order lowers it. All this is at 0 K, for perfectly ordered crystals, without zero-point energy, spin–orbit coupling or a Hubbard U. VASP gives the energies, forces and stresses, and our own optimiser moves the atoms and the cell, with the stress corrected for the finite cutoff."}, "structure": {"origin_choice": 2, "cell": {"a": 11.545, "c": 13.541}, "sites": [["Sr", "16f", 0.2397, 0.0105, 0.3243], ["Mg", "16f", 0.0044, 0.3906, 0.8204], ["Mg", "16f", 0.0212, 0.4097, 0.5602], ["Mg", "16f", 0.0263, 0.4045, 0.0622], ["Si", "16f", 0.0351, 0.4267, 0.3064], ["N", "16f", 0.0454, 0.0951, 0.4172], ["N", "16f", 0.0545, 0.0764, 0.1997], ["N", "16f", 0.0806, 0.0748, 0.6858], ["N", "16f", 0.0933, 0.0861, 0.9483]], "relaxed_in": "vdW-DF3-opt2", "starting_structure": "a measured one from the Crystallography Open Database", "before_relaxation": {"space_group": "I4_1/a", "origin_choice": 2, "cell": {"a": 11.495, "c": 13.512}, "sites": [["Sr", "16f", 0.2409, 0.0068, 0.3196], ["Mg", "16f", 0.0063, 0.3931, 0.8193], ["Mg", "16f", 0.0213, 0.4104, 0.5607], ["Mg", "16f", 0.0249, 0.4056, 0.0623], ["Si", "16f", 0.0331, 0.4247, 0.3075], ["N", "16f", 0.0473, 0.0947, 0.4196], ["N", "16f", 0.0554, 0.0783, 0.1985], ["N", "16f", 0.0786, 0.0765, 0.6862], ["N", "16f", 0.0904, 0.0852, 0.9469]]}}, "values": {"volume_Å3_per_atom": 12.53, "density_g_per_cm3": 3.6, "formation_energy_eV_per_atom": -1.161, "band_gap_eV": 2.59, "least_direct_gap_eV": 2.91, "magnetic_order": "none"}, "measured": ["Measured at an unlisted temperature: a = 11.495 Å and c = 13.512 Å (Schmiechen et al., Chemistry of Materials, 2014; COD 4001936). The relaxed volume is 1.1% larger. In the measured cell, the relaxed fractional coordinates put every atom within 0.08 Å of its measured place."], "notes_on_the_results": {"notes": ["Relaxed SrMg₃SiN₄: space group I4_1/a, 72 atoms in the primitive cell, 12.53 Å³ per atom, 3.60 g/cm³", "Neighbours: Sr has 8 N (7 at 2.65 to 2.97 and 1 at 3.41 Å), 7 Mg at 3.19 to 3.39 Å, 3 Si (1 at 3.21, 1 at 3.23 and 1 at 3.26 Å) and 2 Sr at 3.39 Å [3 more N at 3.73 to 3.83 Å]. Mg1 has 5 N (4 at 2.06 to 2.24 and 1 at 2.83 Å) and 1 Si at 2.76 Å. Mg2 has 4 N (1 at 2.00, 2 at 2.08 and 1 at 2.18 Å) [MgN₄, with angles of 83 to 124°]. Mg3 has 4 N at 2.06 to 2.24 Å [MgN₄, with angles of 96 to 121°]. Si has 4 N (1 at 1.77, 2 at 1.78 and 1 at 1.79 Å) [SiN₄ tetrahedron, angles 104 to 117°]. N1 has 1 Si at 1.78 Å, 4 Mg (3 at 2.06 to 2.18 and 1 at 2.83 Å) and 2 Sr at 2.75 and 3.41 Å. N2, N3 and N4 have 1 Si at 1.77 to 1.79 Å, 3 Mg at 2.00 to 2.24 Å and 2 Sr at 2.65 to 2.97 Å. The shortest Mg–Mg distance is 2.69 Å and Mg–Si 2.69 Å.", "Formation energy: −1.161 eV per atom, from fcc Sr (space group Fm-3m), hcp Mg (space group P6_3/mmc), Si (space group Fd-3m) and N₂ molecules.", "Magnetism: no moments survive from a start with parallel spins.", "Band gap (vdW-DF3-opt2): 2.59 eV, indirect, from a point near k = (0, 0, 0.83) to Γ. The least direct gap is 2.91 eV, at Γ. Here k is in the reciprocal axes of the conventional cell."]}, "run_times": {"this_calculation": ["The learned potential PET-MAD, first guess at the structure, which DFT may not use (72 atoms): 14 s on 4 vCPUs (AMD EPYC).", "VASP, vdW-DF3-opt2 single point, 2 runs (72 atoms): 12 min (2×2×2 k-mesh, spin-polarised, light settings) and 12 min (3×3×3 k-mesh) on 32 vCPUs (AMD EPYC).", "The learned potential PET-OMat, finite-difference Hessian to precondition DFT's relaxation (72 atoms): 21 s on 4 vCPUs (AMD EPYC).", "VASP, vdW-DF3-opt2 relaxation (72 atoms, 2×2×2 k-mesh, 7 steps): 52 min on 32 vCPUs (AMD EPYC).", "VASP, vdW-DF3-opt2 single point with band energies (72 atoms, 16 k-points, bands at 36 k-points): 33 min on 32 vCPUs (AMD EPYC).", "Together these used 58 vCPU-hours."]}}